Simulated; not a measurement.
{"formula": "Mg2PdGa2", "space_group": "C2/m", "property": "electric field gradients and quadrupole couplings", "method": {"name": "r²SCAN", "program": "our DFT code", "known_error": "In our tests on 74 crystals, 83 quadrupole couplings of various elements lay typically 10% from the measured ones, and within 25% four times in five, though small ones can be far off."}, "notes": ["The gradients are for atoms at rest. Vzz is the tensor's principal value of largest size. A coupling is the size of eQVzz/h, for the isotope's tabulated quadrupole moment Q (Stone, IAEA, INDC(NDS)-0833, 2021). A site's number counts its element's sites in the structure's order.", "The gradient at Pd is what is left of large parts that cancel. In our repeats of gradients over 0.3 × 10²¹ V/m² that passed our other checks, our DFT code's and VASP's sizes differed by over a quarter at 3 of 36 sites of Pd and 12 of 55 of Pt."], "caution": "Some of these results are doubtful; see the notes after them.", "values": {"sites": {"Mg1": {"Vzz_1e21_V_per_m2": 1.25, "asymmetry": 0.87, "isotope": "25Mg", "quadrupole_coupling_size_MHz": 6.02, "highest_NQR_line_MHz": 1.63}, "Mg2": {"Vzz_1e21_V_per_m2": -0.3, "asymmetry": 0.91, "isotope": "25Mg", "quadrupole_coupling_size_MHz": 1.45, "highest_NQR_line_MHz": 0.39}, "Pd": {"Vzz_1e21_V_per_m2": -3.65, "asymmetry": 0.87, "isotope": "105Pd", "quadrupole_coupling_size_MHz": 58.2, "highest_NQR_line_MHz": 15.7}, "Ga1": {"Vzz_1e21_V_per_m2": -4.86, "asymmetry": 0.94, "Vzz_axis": "along b", "isotope": "69Ga", "quadrupole_coupling_size_MHz": 20.1, "highest_NQR_line_MHz": 11.4}, "Ga2": {"Vzz_1e21_V_per_m2": 4.81, "asymmetry": 0.59, "Vzz_axis": "along b", "isotope": "69Ga", "quadrupole_coupling_size_MHz": 19.9, "highest_NQR_line_MHz": 10.5}}}, "structure": {"cell": {"a": 9.757, "b": 4.139, "c": 9.953, "beta": 114.69}, "sites": [["Mg", "4i", -0.0003, 0, 0.3256], ["Mg", "4i", 0.1857, 0, 0.1142], ["Pd", "4i", 0.2868, 0, 0.6689], ["Ga", "4i", 0.3533, 0, 0.4431], ["Ga", "4i", 0.465, 0, 0.1077]], "relaxed_in": "r²SCAN", "starting_structure": "a calculated one from the Alexandria database"}, "ground_state": {"method": "r²SCAN", "program": "our DFT code", "energy_above_hull_meV_per_atom": 28, "magnetic_order": "none"}, "notes_on_the_results": {"notes": ["By Löwdin's projections, Ga1's p orbital along the axis of Vzz holds 0.96 electrons, and the two across it 0.86 each on average; Ga2's p orbital along the axis of Vzz holds 1.02 electrons, and the two across it 1.00 each on average. These counts move charge from anions to cations, so they compare only between sites with like neighbours, and to about 0.03 electron. In our tests an imbalance of under 0.2 electron followed the gradient poorly.", "At Mg1, Mg2 and Pd, a coarser mesh of k-points may change the gradient by up to a quarter, or by 0.04 × 10²¹ V/m² where it is small.", "Where the asymmetry is near 1, Vzz's sign and axis say little."]}, "run_times": {"this_property": ["Our DFT code, r²SCAN single point with electric field gradients, 2 runs (10 atoms): 19 s (1,024 k-points) and 36 s (2,304 k-points) on 16 vCPUs (AMD EPYC).", "Our DFT code, r²SCAN single point (10 atoms, 540 k-points): 17 s on 16 vCPUs (AMD EPYC).", "Together these used 19 vCPU-minutes."]}}